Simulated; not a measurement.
{"formula": "ZrNi2Zn20", "space_group": "Fd-3m", "property": "dilute substitutional solute", "of": {"solute": "Si"}, "method": {"name": "r²SCAN supercell, relaxed in a fixed cell and corrected for its strain", "program": "dft", "known_error": "In pure non-magnetic metals, plain r²SCAN missed 22 measured heats of solution by 0.13 eV on average and up to 0.5, 32 changes of volume by 0.6 Å³ and up to 3.8, with transition metals' the worst, and 18 bindings with a vacancy by 0.07 eV and up to 0.2, and all three heats at saturation were 0.3 to 0.7 eV too high; no compound was checked."}, "notes": ["One atom of Si took the place of one of Zn or Ni or Zr in a supercell of 92 atoms that repeats every 9.7 Å, and the atoms were relaxed in the fixed cell. Each of five unlike sites was calculated.", "An element's sites are numbered in the order in which the structure lists them."], "caution": "Some of these results are doubtful; see the notes after them.", "values": {"replaces": "Zn", "site": ["Zn", "48f", 0.4881, 0.125, 0.125], "heat_of_solution_from_its_element_eV": 0.25, "chemical_potential_of_the_replaced_atom_for_that_heat_from_its_element_eV": -0.14, "heat_of_solution_at_saturation_eV": 0.38, "change_of_volume_Å3_per_solute_atom": -0.6}, "structure": {"origin_choice": 2, "cell": {"a": 13.714}, "sites": [["Zr", "8a", 0.125, 0.125, 0.125], ["Ni", "16d", 0.5, 0.5, 0.5], ["Zn", "16c", 0, 0, 0], ["Zn", "48f", 0.4881, 0.125, 0.125], ["Zn", "96g", 0.0601, 0.0601, 0.3235]], "relaxed_in": "r²SCAN", "starting_structure": "a calculated one from the Materials Project"}, "ground_state": {"method": "r²SCAN", "program": "dft", "energy_above_hull_meV_per_atom": 0, "magnetic_order": "none"}, "notes_on_the_results": {"notes": ["Its heat of solution on Zn2 is 0.25 eV, counted from Si (space group Fd-3m). That is for the growth of the host that favours the solute most, with a chemical potential, counted from the element at 0 K, of −0.14 eV for Zn, in equilibrium with solid ZrNi₂Zn₃ from Alexandria. The heat would be 0.40 eV on Zn1, 0.55 eV on Zn3, 1.43 eV on Ni and 1.93 eV on Zr, in the growth that favours each. So those differences needn't be site preferences. The Si prefers the site of Zn2 to that of Ni by 2.10 eV where the host is grown poorest in Zn, the site of Zn2 to that of Ni by 1.04 eV where it is poorest in Ni, and the site of Zn2 to that of Ni by 1.25 eV where it is poorest in Zr. At saturation the heat on Zn2 is 0.38 eV, with chemical potentials, counted from the elements at 0 K, of 0.00 eV for Si and −0.01 eV for Zn, in equilibrium with elemental Si and solid ZrNi₂Si₃ from Alexandria. That heat depends on how stable solid ZrNi₂Si₃ really is, for which only a predicted structure was used. The higher the heat at saturation, the less dissolves.", "With the Si on Zn2, relaxing moves the nearest atoms: 2 Ni by 0.12 Å inwards; 10 Zn by 0.02 Å outwards. The Si ends 0.03 Å off the site, and as nearest neighbours has 2 Ni at 2.31 Å and 10 Zn at 2.58 to 2.73 Å. By the cell's stress and the host's bulk modulus, each atom of Si would shrink the crystal by 0.6 Å³, or 4% of a mean atom's volume. This state has no moments, and no run started with one on the solute.", "On Zn1 the Si would change the volume by −0.1 Å³, and has 2 Zr at 2.83 Å and 12 Zn at 2.95 Å. On Zn3 it would change the volume by −0.2 Å³, and has 1 Ni at 2.52 Å, 10 Zn at 2.53 to 3.03 Å and 1 Zr at 2.96 Å. On Ni it would change the volume by +8.6 Å³, and has 12 Zn at 2.46 to 2.79 Å. On Zr it would change the volume by +4.3 Å³, ends 0.60 Å off the site, and has 9 Zn at 2.60 to 3.02 Å.", "No site between the atoms was calculated. Each cell was relaxed again after the Si had been pushed 0.3 Å off its place, so that no symmetry could hold it. That lowered the cell's energy by 0.09 eV for the lone Si on Zr, and the results above are for that form. A lower form may still have been missed. Zero-point motion and the entropy of vibrations are left out."]}, "run_times": {"this_property": ["Choice of a supercell: 1 s on 16 vCPUs (AMD EPYC).", "r²SCAN single point, 15 runs: from 20 s (46 atoms, 6×6×6 k-mesh) to 8.9 min (92 atoms, 108 k-points) on 16 vCPUs, summing to 47 min.", "r²SCAN relaxation in a fixed cell, 16 runs (92 atoms, 18 k-points): from 35 s (4 steps) to 5.7 min (5 steps) on 16 vCPUs, summing to 41 min.", "Together these used 23 vCPU-hours.", "Its runs, timed or not, include those on the perfect crystal, but not any shared ones behind its elements' energies and its competing phases."]}}